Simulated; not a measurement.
{"material": "anatase TiO₂ with 1 La for Ti and 1 Sb for Ti in 8 formula units, in the lowest arrangement found, stress-free", "wanted": "its permittivity, soft modes and gap, as a capacitor's dielectric", "series": ["anatase TiO₂ with 1 M for Ti and 1 Sb for Ti in 8 formula units, in the lowest arrangement found, stress-free: M changes", "anatase TiO₂ with 1 La for Ti in 8 formula units, made neutral, in the lowest arrangement found, stress-free: what makes it neutral changes", "anatase TiO₂ with 1 La for Ti and 1 M for Ti in 8 formula units, in the lowest arrangement found, stress-free: M changes", "anatase TiO₂ with n times 1 La for Ti and 1 Sb for Ti, in the lowest arrangement found, stress-free: the share changes"], "method": "Plane-wave PAW DFT in VASP 6.6.1 (a patched build, r10), at 0 K and without spin, in a neutral periodic cell, Ti₆LaSbO₁₆. It has a cutoff of 600 eV, mostly the GW potentials, a correction for Pulay stress, and 8 k-points, moved a quarter of a step off Γ. The learned potential PET-MAD relaxed all 3 distinct arrangements of the added and missing atoms. It then searched for distortions from 40 shaken starts, and PBEsol relaxed its lowest 3 minima and went on from the lowest. Each functional relaxed the atoms and the lattice itself, and went on downhill wherever a vibration at Γ was unstable, alone or with a strain, whose stiffness was taken from the learned potential. So only distortions with this cell's period were tried. Force constants are by central differences: along all 69 directions in PBEsol, and along the soft and polar ones (15 in r²SCAN+rVV10 and 17 in the LDA) in the others, with PBEsol's between the rest. Optical permittivities and Born charges are by perturbation theory, which VASP doesn't have for meta-GGAs. So each permittivity that is labelled r²SCAN+rVV10 has that functional's structure and forces, but PBEsol's optical part and Born charges on that structure. For fields of 1 MV/cm, the atoms are relaxed at fixed strain under the field's forces on their zero-field Born charges, with the symmetry that the field leaves. Gaps are on a finer mesh through Γ. A hybrid's is for the r²SCAN+rVV10 structure, as PBEsol's gap there plus the hybrid's change from it on a coarse mesh. The dielectric-dependent hybrid is PBE0 with its share of exact exchange set to 1 over PBEsol's mean optical permittivity there.", "definitions": "Permittivities are relative and at fixed strain, for one domain with classical ions at 0 K, and have no part from moving walls, hopping defects or carriers. a, b and c are the conventional axes of the ideal anatase structure, as this cell deforms them. Where it shears them, values along a, b and c are along the three perpendicular directions that lie nearest to them. A mean is a third of the trace. A numerical range is for every force constant being 0.1 eV/Å² stiffer or softer, and a permittivity is given as over a value where a direction that carries a dipole is too flat to resolve. The permittivity between two fields is the change in electric displacement over the change in field, each applied to the relaxed cell. An axis's soft mode is the lowest transverse vibration that gives at least a tenth of the ions' permittivity along it, or else the one that gives most. Where several give about a tenth, a slight change in the forces can change which that is. A negative frequency is an imaginary one. A polar distortion is one that allows a polarisation which the ions on their ideal sites wouldn't, and may be only a dopant's off-centring. Shifts are from the nearest ideal sites, less the anions' mean shift. Their polarisation has no part from the electrons, and includes that of the atoms that move around a dopant or vacancy, which isn't ferroelectricity. Space groups hold within 0.012 Å, and coordinations are Hoppe's effective ones. A cell's framework is the bonds of the cations on Ti's sites, up to 1.3 times each one's mean length. The cell counts as its phase while it keeps most of the ideal framework's bonds, gains few others, and keeps roughly its shape, so it may be tilted, distorted, or rebuilt around a dopant.", "known_errors": ["Against measurements, where the first method is judged by marks that were set beforehand. In these checks alone, a cell with any polar distortion counts as having a 1/ε of 0, since none of the measured crystals is ferroelectric.", "1/ε of rutile, anatase, SnO₂ and GeO₂ at room temperature, in r²SCAN+rVV10, PBEsol and the LDA: 7 values are off by a mean 27%, 31% and 21%, or with signs −23%, −31% and −19% (mark 20%). That misses.", "1/ε of rutile, titanates and BaZrO₃ under 50 K, in r²SCAN+rVV10, PBEsol and the LDA: 6 values are off by a mean 32%, 49% and 31%, or with signs −27%, −49% and −2.7% (mark 20%). That misses.", "1/ε between undoped oxides or their axes, in r²SCAN+rVV10, PBEsol and the LDA: 20 changes are off by 23%, 24% and 26% of their mean size (mark 50%); the sign is right in 20, 20 and 20 of 20 (mark 80%). That passes. Scored again afterwards, with each polar cell's own permittivity: 20 changes are off by 24%, 26% and 26% of their mean size; the sign is right in 20, 19 and 20 of 20.", "1/ε with doping or alloying, in rutile, perovskites and MgO, where Al in rutile has only a sign, in r²SCAN+rVV10, PBEsol and the LDA: 7 changes are off by 132%, 122% and 136% of their mean size (mark 50%); the sign is right in 8, 5 and 7 of 10 (mark 80%). That misses. Scored again afterwards, with each polar cell's own permittivity: 7 changes are off by 62%, 72% and 63% of their mean size; the sign is right in 8, 6 and 7 of 10.", "SrTiO₃'s permittivity between ±1 MV/cm at room temperature, from a fit that is probably extrapolated, and which of two directions in rutile a field lowers more, in r²SCAN+rVV10, PBEsol and the LDA: 1 value is off by 39%, 54% and 17%, or with signs 39%, 54% and 17% (mark 30%); the sign is right in 1, 1 and 1 of 1 (mark 100%). That misses.", "Undoped oxides' soft modes at room temperature, in r²SCAN+rVV10, PBEsol and the LDA: 11 values are off by a mean 17%, 27% and 15%, or with signs −14%, −27% and −9% (mark 15%). That misses.", "Undoped oxides' lattice constants at room temperature, in r²SCAN+rVV10, PBEsol and the LDA: 12 values are off by a mean 0.2%, 0.3% and 1.2%, or with signs −0.2%, −0.3% and −1.2% (mark 0.5%). That passes.", "Undoped oxides' optical permittivity, which for the first method is PBEsol's on its structure, in r²SCAN+rVV10, PBEsol and the LDA: 7 values are off by a mean 15%, 16% and 15%, or with signs 15%, 16% and 15% (mark 10%). That misses.", "Undoped oxides' gaps, mostly optical ones, in HSE06, the dielectric-dependent hybrid, r²SCAN+rVV10, PBEsol and the LDA: 18 values are off by a mean 8%, 6%, 29%, 42% and 40%, or with signs −2.6%, 3.0%, −29%, −42% and −40% (mark 10%); 11 changes are off by 38%, 20%, 38%, 48% and 43% of their mean size (mark 50%); the sign is right in 10, 11, 10, 9 and 10 of 11 (mark 80%). That passes.", "A ferroelectric cell's permittivity is that of one frozen domain. So a dopant or strain that makes it more polar can lower it here, and yet raise it at room temperature, by bringing the Curie point nearer. No such permittivity has a check against measurements.", "A finer k-mesh moved a soft mode's force constant by up to 0.1 eV/Å² in rutile, anatase and SrTiO₃, which is about 3% of a permittivity of 100, and 30% of one of 1,000. Equivalent axes can differ by as much. Four cases were repeated whole on finer meshes, which moved their gaps by under 1%.", "In the first 63 repeats in Quantum ESPRESSO, with other potentials, PBEsol's 1/ε differed by a median 3%. Soft crystals differed more: KTaO₃'s permittivity was about 330 here and 2,500 there, and BaO's 109 and 75.", "A doped cell is one arrangement, and not an average over them. So the arrangement, and the cell's shape, can decide the sign of a change, and of a trend with the share.", "The learned potential slightly favours polar forms. Of the first 135 cells that were searched again from another seed, two ended lower, by 1 and 4 meV per formula unit. "], "doubts": ["Some of these results are doubtful; see the notes after them."], "static_permittivity_along_a_b_c": {"PBEsol": [26.3, 70.7, 22.8], "LDA": [29.4, 69.7, 19.9]}, "mean_static_permittivity": {"PBEsol": 39.9, "LDA": 39.7}, "principal_static_permittivities": {"PBEsol": [19.9, 27.1, 72.9], "LDA": [19.1, 30.1, 69.8]}, "optical_permittivity_along_a_b_c": {"PBEsol": [5.68, 5.55, 5.26], "LDA": [5.82, 5.62, 5.3]}, "along b (the most polarisable axis in PBEsol)": {"static_permittivity's_numerical_range": {"PBEsol": [64.1, 84.4], "LDA": [62.3, 90.3]}, "permittivity_between_fields_of_±1_MV_per_cm": {"PBEsol": 74.9, "LDA": 55.3}, "polarisation_gained_in_each_field_uC_per_cm2": {"PBEsol": [9.14, 3.94], "LDA": [5.09, 4.52]}, "energy_stored_in_each_field_J_per_cm3": {"PBEsol": [2.69, 1.78], "LDA": [2.28, 2.01]}}, "soft_mode_along_a_b_c_per_cm": {"PBEsol": [243, 41, 236], "LDA": [247, 37, 243]}, "its_share_of_the_ions'_permittivity": {"PBEsol": [0.14, 0.3, 0.11], "LDA": [0.14, 0.31, 0.11]}, "the_cell's_lowest_and_highest_optical_vibration_per_cm": {"PBEsol": [41, 870]}, "gap_eV": {"PBEsol": 2.17, "LDA": 2.08, "HSE06": 3.65, "dielectric-dependent hybrid": 3.78}, "dielectric-dependent_hybrid's_share_of_exact_exchange": 0.182, "space_group": {"r²SCAN+rVV10": "P1, with a polar distortion", "PBEsol": "P1, with a polar distortion", "LDA": "P1, with a polar distortion"}, "a_b_c_A": {"PBEsol": [3.78, 3.865, 10.432], "LDA": [3.744, 3.831, 10.363]}, "angles_deg": {"PBEsol": [90.7, 90.4, 90.0], "LDA": [90.8, 90.4, 90.0]}, "volume_per_formula_unit_A3": {"PBEsol": 38.1, "LDA": 37.15}, "mean_polar_shift_of_Ti_along_a_b_c_A": {"PBEsol": [-0.035, -0.003, 0.047], "LDA": [-0.028, 0.008, 0.049]}, "polarisation_of_the_ions'_shifts_by_formal_charges_uC_per_cm2": {"PBEsol": 11.5, "LDA": 11.5}, "changes": {"from": "anatase TiO₂, stress-free", "1000 over the mean static permittivity": {"PBEsol": 5.7, "LDA": 2.8, "methods_agree_on_the_sign": "yes"}, "the permittivity between fields of ±1 MV/cm along the most polarisable axis": {"PBEsol": 12.3, "LDA": 2.2, "methods_agree_on_the_sign": "yes"}, "the gap, in eV": {"PBEsol": 0.03, "LDA": -0.03, "HSE06": -0.04, "dielectric-dependent hybrid": 0.28, "methods_agree_on_the_sign": "no"}}, "notes_on_the_results": {"doubts": ["In r²SCAN+rVV10 a vibration that carries a dipole is so soft that the static permittivity along b (the most polarisable axis in PBEsol) is uncertain by more than 20%.", "In PBEsol a field of 1 MV/cm seems to switch the cell to another polarisation or form, which may even lie slightly lower, so the permittivity between the fields includes that jump, and may not be reversible.", "In r²SCAN+rVV10, PBEsol and the LDA the cell is polar, so its permittivity may be a frozen ferroelectric's, and far from that at room temperature."]}, "run_times": ["a search with the learned potential PET-MAD (24 atoms): 114 s on 16 vCPUs (AMD EPYC).", "PBEsol relaxation in VASP, 4 runs (24 atoms): 382 to 1,021 s each on 16 vCPUs (AMD EPYC).", "PBEsol forces on displaced atoms in VASP, 6 runs (24 atoms): 1,013 to 2,580 s each on 16 vCPUs (AMD EPYC, Intel Xeon).", "r²SCAN+rVV10 relaxation in VASP (24 atoms): 1,021 s on 16 vCPUs (Intel Xeon).", "PBEsol permittivity and Born charges by perturbation theory in VASP, 2 runs (24 atoms): 1,221 to 1,790 s each on 16 vCPUs (AMD EPYC, Intel Xeon).", "r²SCAN+rVV10 forces on displaced atoms in VASP, 4 runs (24 atoms): 841 to 1,259 s each on 16 vCPUs (AMD EPYC, Intel Xeon).", "r²SCAN+rVV10 relaxation under constant forces in VASP, 3 runs (24 atoms): 994 to 1,310 s each on 16 vCPUs (AMD EPYC).", "r²SCAN+rVV10 levels on a fine mesh in VASP (24 atoms): 563 s on 16 vCPUs (Intel Xeon).", "PBEsol relaxation under constant forces in VASP, 2 runs (24 atoms): 251 to 354 s each on 16 vCPUs (AMD EPYC, Intel Xeon).", "PBEsol levels on a fine mesh in VASP, 2 runs (24 atoms): 296 to 668 s each on 16 vCPUs (AMD EPYC).", "LDA relaxation in VASP (24 atoms): 192 s on 16 vCPUs (Intel Xeon).", "LDA forces on displaced atoms in VASP, 3 runs (24 atoms): 216 to 814 s each on 16 vCPUs (AMD EPYC).", "LDA permittivity and Born charges by perturbation theory in VASP (24 atoms): 1,176 s on 16 vCPUs (AMD EPYC).", "LDA relaxation under constant forces in VASP, 2 runs (24 atoms): 260 to 278 s each on 16 vCPUs (AMD EPYC).", "LDA levels on a fine mesh in VASP (24 atoms): 380 s on 16 vCPUs (AMD EPYC).", "HSE06 single point in VASP (24 atoms): 870 s on 32 vCPUs (AMD EPYC).", "dielectric-dependent hybrid single point in VASP (24 atoms): 641 s on 32 vCPUs (Intel Xeon)."]}